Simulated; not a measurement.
{"formula": "SbO2F", "space_group": "Pnna", "property": "electric field gradients and quadrupole couplings", "method": {"name": "r²SCAN", "program": "dft", "known_error": "In our tests on 74 crystals, 83 quadrupole couplings of various elements lay typically 10% from the measured ones, and within 25% four times in five, though small ones can be far off."}, "notes": ["The gradients are for atoms at rest. Vzz is the tensor's principal value of largest size. A coupling is the size of eQVzz/h, for the isotope's tabulated quadrupole moment Q (Stone, IAEA, INDC(NDS)-0833, 2021).", "Spin–orbit coupling is left out, which can move the gradients at and beside Sb. In our tests it moved some heavy elements' by next to nothing, and Bi's in Bi₂Se₃ by over half.", "The remaining notes are on the crystal's structure and ground state.", "The gap in r²SCAN is typically 20 to 30% too narrow, by our tests."], "caution": "Some of these results are doubtful; see the notes after them.", "structure": {"cell": {"a": 5.43, "b": 4.819, "c": 8.6}, "sites": [["Sb", "4c", 0.25, 0, 0.0664], ["O", "8e", 0.0473, 0.2205, 0.9224], ["F", "4d", 0.1326, 0.25, 0.25]], "relaxed_in": "r²SCAN", "starting_structure": "a calculated one from the Alexandria database"}, "values": {"sites": {"Sb": {"Vzz_1e21_V_per_m2": -24.5, "asymmetry": 0.49, "Vzz_axis": "at 15° to its shortest bond (to O)", "isotope": "121Sb", "quadrupole_coupling_size_MHz": 322, "highest_NQR_line_MHz": 92.5}, "O": {"Vzz_1e21_V_per_m2": 11.6, "asymmetry": 0.86, "isotope": "17O", "quadrupole_coupling_size_MHz": 7.15, "highest_NQR_line_MHz": 1.94}, "F": {"Vzz_1e21_V_per_m2": 16.6, "asymmetry": 0.19}}}, "ground_state": {"method": "r²SCAN", "program": "dft", "energy_above_hull_meV_per_atom": 132, "magnetic_order": "none"}, "notes_on_the_results": {"notes": ["By Löwdin's projections, Sb's p orbital along the axis of Vzz holds 0.57 electrons, and the two across it 0.54 each on average. These counts move charge from anions to cations, so they compare only between sites with like neighbours, and to about 0.03 electron. In our tests an imbalance of under 0.2 electron followed the gradient poorly.", "Where the asymmetry is near 1, Vzz's sign and axis say little.", "The remaining notes are on the crystal's structure and ground state.", "The crystal lies 132 meV per atom above another structure of this formula, one from our own calculations in space group P2_1/c, whose strongest bonds, judged by their lengths, form layers."]}, "run_times": {"this_property": ["r²SCAN single point with electric field gradients (16 atoms, 180 k-points): 13 s on 4 vCPUs (Intel Xeon).", "r²SCAN single point (16 atoms, 180 k-points): 19 s on 4 vCPUs (Intel Xeon).", "Together these used 2.1 vCPU-minutes."]}}